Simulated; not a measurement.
{"formula": "Mg4Ir2SnGe", "space_group": "P-6m2", "property": "orbital make-up of the electronic states", "method": {"name": "r²SCAN, with Löwdin's projections of the states", "program": "our DFT code", "known_error": "In our tests on 61 crystals, our DFT code and VASP agreed within 0.05 eV on a centre and 1 point on a share nine times in ten, but another choice of orbitals often changes a share by 10 to 60% of itself, and typically moves a centre by 0.1 eV, or by 0.3 for an early metal's d and 0.7 for a metal's p."}, "notes": ["Our DFT code projects the states on free atoms' orbitals, made orthogonal by Löwdin's method, and our own script averages over energy, so counts and shares are approximate.", "A shell's centre is the mean energy of the middle 80% of its filled states, over all its element's atoms, and its marks are the means around their 10% and 90% points. Its count includes its share of the bonds, so a formally empty shell has one too.", "Energies are from the Fermi level, and states are counted down to −12 eV, or −17 for Sn 5s, Sn 5p, Ge 4s and Ge 4p. A shell may have gaps between its marks, so its centre is a mean and needn't be a level. Weight in a distant band can pull a mark far out, and the centre too.", "Densities of states are of both spins, and are converged to about 5%, except beside narrow peaks and in dips. Those at the Fermi level are averaged over about 0.1 eV, so beside a steep edge they take in its tail.", "The rest of the states lies in shells that aren't named, such as most elements' outer s, or in no orbital, as between the atoms. Most metals' empty p shells aren't projected on, so their neighbours' counts and shares take in part of that weight.", "These states are calculated without spin–orbit coupling, which would split Ir 5d and Sn 5p."], "values": {"filled_shells": {"Ir 5d": {"electrons_per_atom": 8.5, "centre_eV": -2.63, "lower_mark_eV": -4.4, "upper_mark_eV": -1.1}, "Sn 5s": {"electrons_per_atom": 1.5, "centre_eV": -8.2, "lower_mark_eV": -9.8, "upper_mark_eV": -3.4}, "Sn 5p": {"electrons_per_atom": 3.4, "centre_eV": -3.46, "lower_mark_eV": -5.7, "upper_mark_eV": -0.5}, "Ge 4s": {"electrons_per_atom": 1.6, "centre_eV": -9.0, "lower_mark_eV": -10.2, "upper_mark_eV": -3.9}, "Ge 4p": {"electrons_per_atom": 3.4, "centre_eV": -3.4, "lower_mark_eV": -5.6, "upper_mark_eV": -0.5}}, "states_at_the_fermi_level_per_eV_per_atom": 0.33, "mean_states_per_eV_per_atom_in_ranges_from_the_fermi_level": {"−1.5 to 0 eV": 0.52, "−0.3 to 0 eV": 0.49, "0 to 0.3 eV": 0.23, "0 to 1.5 eV": 0.18}, "shares_at_the_fermi_level_percent": {"Ir 5d": 31, "Sn 5p": 17, "Ge 4p": 17, "Ge 4s": 1, "Sn 5s": 1, "the rest": 34}, "states_at_the_fermi_level_per_eV_per_atom_of_its_element": {"Ir 5d": 0.4, "Sn 5s": 0.032, "Sn 5p": 0.43, "Ge 4s": 0.037, "Ge 4p": 0.43}}, "structure": {"cell": {"a": 4.414, "c": 8.663}, "sites": [["Mg", "2g", 0, 0, 0.3326], ["Mg", "2h", "1/3", "2/3", 0.1749], ["Ir", "1a", 0, 0, 0], ["Ir", "1d", "1/3", "2/3", 0.5], ["Sn", "1e", "2/3", "1/3", 0], ["Ge", "1f", "2/3", "1/3", 0.5]], "relaxed_in": "r²SCAN", "starting_structure": "a calculated one from the Open Quantum Materials Database"}, "ground_state": {"method": "r²SCAN", "program": "our DFT code", "energy_above_hull_meV_per_atom": 32, "magnetic_order": "none"}, "notes_on_the_results": {"notes": ["Within 1.5 eV of the Fermi level the density of states, per eV and atom and averaged over about 0.1 eV, is highest (0.62) at −1.25 eV. It stays above half of that from −1.63 to +0.03 eV, which reaches beyond those 1.5 eV. Within 1.5 eV of the Fermi level it is lowest (0.14) at +0.55 eV."]}, "run_times": {"this_property": ["Our DFT code, r²SCAN single point with density of states (8 atoms, 324 k-points, 2,312-point k-mesh for the density of states): 51 s on 4 vCPUs (AMD EPYC)."]}}